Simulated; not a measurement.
{"molecule": "FeF2(CO)4", "what": "The cross section and rate for the ionisation of tetracarbonyldifluoroiron by electrons, with its polarisability, in the gas", "formula": "C4F2FeO4", "ligands": {"CO": "carbonyl"}, "about": "Each species is calculated as one molecule in vacuum, in its lowest form found. Molecules are chosen to fill series, and some have never been made.", "series": ["The ions of Fe(CO)4X2, in the gas", "The ions of FeFₙ(CO)4, in the gas", "The ions of FeF2(CO)ₙ, in the gas"], "method": {"structure": "The lowest form found of the neutral, a singlet, from starts that the learned potential OrbMol-v2 proposed. It was relaxed in ωB97X-D3(BJ), in PySCF.", "cross_section": "The binary-encounter-Bethe (BEB) model of Kim and Rudd (Phys. Rev. A 50, 3954), a formula with no fitted constant, on the binding and kinetic energies of Hartree–Fock orbitals from PySCF 2.15.1. Those are in def2-TZVP. The level with the largest share (71%) of the orbital that ωB97X-D3(BJ)'s ion lacks is moved to ωB97M-V's vertical ionisation energy, as is any that lies above that, and the others keep Hartree–Fock's energies, which are often too deep. The rates depend strongly on those levels, so they're rougher than the peak. It's the total over all the ions that a collision gives, but leaves out excitation followed by autoionisation. Orbitals of like energies are listed together. Atoms beyond Ne have that basis uncontracted, and SBKJC core potentials, after Huo and Kim (Chem. Phys. Lett. 319, 576). Ionisation from those cores is left out.", "on_G₀W₀'s_levels": "The same sum, on ωB97X-D3(BJ)'s orbitals in that basis, with their binding energies from PySCF's G₀W₀ (density-fitted, by analytic continuation), and with no level moved. Each estimates a band of the photoelectron spectrum, without spin–orbit coupling, though beyond about 20 eV a real band often breaks up into satellites. Levels that DFT puts deeper than 40 eV only keep DFT's energies, and are marked so. A level's make-up is Löwdin's, in the free atoms' orbitals.", "dipole_and_polarisability": "ωB97M-V without its VV10 term, in PySCF, with all electrons in x2c-TZVPPall and diffuse functions. The polarisability is the electronic part alone, from the dipole in small static fields."}, "checks_against_measurements": ["On 1 measured peak cross section of a transition metal's compound, BEB on Hartree–Fock's levels is off by 0.30 Å² (2.0%), but that is too few to judge. BEB on G₀W₀'s levels is off by 9.7%.", "The rates, and the cross sections away from the peak, aren't checked.", "On 23 measured first photoelectron bands of transition metals' compounds (mostly closed shells), G₀W₀ is off by a mean of 0.25 eV (2.6%) and at most 0.7 eV, which passes the limit of 5% that was set beforehand. Their deeper levels aren't checked.", "On 16 measured polarisabilities (of hydrides, halides, three metallocenes and OsO4), ωB97M-V is off by a mean of 0.31 Å³ (3.6%), which passes the limit of 6% that was set beforehand, as do its trends. It had no case like this one, so this counts as unchecked."], "doubts": ["Some of these results are doubtful; see the notes after them."], "vertical_ionisation_energy_eV": {"ωB97M-V": 9.48, "PBE0-D3(BJ)": 9.34, "r²SCAN-D4": 9.32, "B2GP-PLYP-D3(BJ)": 9.54}, "Hartree–Fock_orbitals_[binding_eV,kinetic_eV,electrons]": [[13.3, 125.9, 2, "moved to the ionisation energy"], [13.5, 106.8, 2], [13.5, 118.5, 2], [13.7, 85.1, 2], [14.7, 82.8, 4], [15.1, 137.9, 2], [15.8, 135.9, 2], [16.1, 126.4, 2], [18.3, 56.4, 8], [18.7, 57.6, 6], [19.3, 52.8, 4], [19.4, 58.7, 4], [20.8, 52.4, 2], [23.0, 71.3, 4], [23.5, 72.0, 2], [24.0, 62.3, 2], [38.8, 104.7, 4], [42.8, 78.7, 8], [75.7, 104.1, 6], [116.2, 56.5, 2], [310.8, 436.1, 8], [563.7, 794.4, 8], [711.7, 1013.4, 4]], "BEB_cross_section_Å²": {"10 eV": 0.0274, "12 eV": 0.14, "15 eV": 0.444, "20 eV": 1.91, "30 eV": 6.32, "50 eV": 11.3, "70 eV": 13.5, "100 eV": 14.5, "200 eV": 13.3, "500 eV": 8.83, "1000 eV": 5.64}, "its_peak": {"eV": 112, "Å²": 14.5}, "BEB_rate_coefficient_for_Maxwellian_electrons_m³_per_s": {"kT = 2 eV": {"value": 9.2e-17, "with_the_methods'_highest_and_lowest_ionisation_energies": [8.9e-17, 9.8e-17]}, "kT = 3 eV": {"value": 9.1e-16, "with_the_methods'_highest_and_lowest_ionisation_energies": [9e-16, 9.5e-16]}, "kT = 5 eV": {"value": 8.2e-15, "with_the_methods'_highest_and_lowest_ionisation_energies": [8.2e-15, 8.3e-15]}, "kT = 10 eV": {"value": 6.1e-14, "with_the_methods'_highest_and_lowest_ionisation_energies": [6.1e-14, 6.1e-14]}}, "on_G₀W₀'s_levels": {"G₀W₀_levels_[binding_eV,kinetic_eV,electrons,make-up]": [[9.6, 149.4, 2, "50% Fe 3d, 46% F 2p"], [10.1, 139.7, 2, "51% F 2p, 45% Fe 3d"], [10.3, 131.6, 2, "54% F 2p, 40% Fe 3d"], [11.6, 87.4, 2, "97% F 2p"], [11.8, 112.5, 2, "41% Fe 3d, 34% F 2p"], [12.3, 111.6, 2, "46% F 2p, 41% Fe 3d"], [12.5, 90.2, 2, "70% F 2p"], [12.9, 87.6, 2, "82% F 2p"], [13.0, 98.6, 2, "64% F 2p, 29% Fe 3d"], [16.0, 56.9, 2, "32% C 2s, 27% O 2p"], [16.2, 66.8, 4, "30% C 2s, 22% O 2p"], [17.5, 55.9, 14, "64% O 2p, 29% C 2p"], [17.7, 53.2, 2, "59% O 2p, 34% C 2p"], [18.1, 56.3, 2, "44% O 2p, 23% C 2p"], [20.3, 72.5, 6, "55% O 2p, 20% O 2s"], [20.7, 58.5, 2, "30% O 2p, 29% C 2s"], [32.9, 106.2, 4, "94% F 2s"], [36.5, 79.8, 8, "57% O 2s"], [65.1, 103.9, 6, "99% Fe 3p", "DFT's"], [100.5, 56.3, 2, "96% Fe 3s", "DFT's"], [284.2, 435.3, 8, "99% C 1s", "DFT's"], [526.7, 793.7, 8, "100% O 1s", "DFT's"], [670.9, 1012.9, 4, "100% F 1s", "DFT's"]], "BEB_cross_section_Å²": {"10 eV": 0.0151, "12 eV": 0.288, "15 eV": 1.28, "20 eV": 3.79, "30 eV": 9.23, "50 eV": 14.9, "70 eV": 17.1, "100 eV": 18.0, "200 eV": 16.1, "500 eV": 10.5, "1000 eV": 6.69}, "its_peak": {"eV": 104, "Å²": 18.0}, "BEB_rate_coefficient_for_Maxwellian_electrons_m³_per_s": {"kT = 2 eV": 2e-16, "kT = 3 eV": 1.9e-15, "kT = 5 eV": 1.5e-14, "kT = 10 eV": 9.1e-14}, "agreement": "Its first level, at 9.65 eV, is 2% above ωB97M-V's vertical ionisation energy. Its peak is 24% above that on Hartree–Fock's levels, and its rate at kT = 3 eV is 107% above theirs."}, "in_ωB97M-V": {"dipole_moment_D": 5.59, "mean_polarisability_Å³": 12.3}, "atoms_in_ωB97X-D3(BJ)_Å": "Fe 0.000 0.000 0.000; F -0.396 0.679 -1.707; F -0.258 1.688 0.787; C -1.887 -0.124 0.156; O -3.006 -0.058 0.194; C 1.737 0.670 -0.367; O 2.695 1.191 -0.630; C 0.225 -1.613 -0.877; O 0.344 -2.562 -1.473; C 0.373 -0.559 1.723; O 0.589 -0.830 2.795", "notes_on_the_results": {"doubts": ["The methods disagree on the spin of FeF2(CO)4: the quintet is lower in ωB97M-V, by up to 0.15 eV. The relaxed FeF2(CO)4 is taken as the singlet in every method."]}, "run_times": ["ωB97X-D3(BJ) relaxations of a neutral species, with its vibrations, and its single points in four functionals and with spin–orbit coupling, and its ions at that structure, its Hartree–Fock orbitals and its dipole in small fields, in PySCF (11 atoms): 3,246 s on 8 vCPUs (AMD EPYC).", "ωB97X-D3(BJ) single points of a neutral and its cation, with the neutral's Hartree–Fock orbitals and G0W0 levels, in PySCF (11 atoms): 245 s on 8 vCPUs (Intel Xeon)."]}